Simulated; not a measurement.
{"formula": "NaSr3RuO6", "space_group": "R-3c", "property": "magnetic ordering temperature, exchange couplings and magnons", "method": {"name": "r²SCAN fit to collinear orders' energies, with a classical Monte Carlo", "program": "The DFT code and UppASD 6.0.2", "known_error": "On insulators in our tests, it came within a quarter of the measured ordering temperature for 8 of 17, and was mostly too high."}, "notes": ["The couplings are from the energies of collinear orders, with the relaxed crystal held. 10 runs were made, in cells of up to 44 atoms. The k-meshes have 16 to 32 points.", "The magnons are from linear spin-wave theory without anisotropy.", "The Curie–Weiss temperature is much rougher than an ordering temperature, and can have the wrong sign where couplings compete.", "A coupling's neighbours are the number of such pairs that an atom of its first site has, on average.", "With the same couplings, quantum spins S would have mean-field and Curie–Weiss temperatures (S + 1)/S times as large as these classical ones.", "The remaining notes are on the crystal's structure and ground state.", "r²SCAN can choose the wrong magnetic order, or give one to a crystal that really has none."], "caution": "The crystal's structure or ground state is in some doubt; see the notes after the results.", "structure": {"cell": {"a": 9.632, "c": 11.511}, "sites": [["Na", "6a", 0, 0, 0.25], ["Sr", "18e", 0.3581, 0, 0.25], ["Ru", "6b", 0, 0, 0], ["O", "36f", 0.0229, 0.1774, 0.4005]], "relaxed_in": "r²SCAN", "starting_structure": "a measured one from the Crystallography Open Database"}, "values": {"neel_temperature_K": 62, "mean_field_temperature_K": 82, "curie_weiss_temperature_K": -85, "model_keeps_the_order": true, "magnon_bandwidth_meV": 14, "fastest_magnon_speed_km_per_s": 8.5, "slowest_magnon_speed_km_per_s": 6.6, "mean_spins_with_what_they_induce_μB": {"Ru": 3.0}, "chief_couplings": [{"pair": "Ru–Ru", "distance_Å": 5.76, "neighbours": 2, "spins": "opposed", "J_meV": -4.29}, {"pair": "Ru–Ru", "distance_Å": 5.88, "neighbours": 6, "spins": "opposed", "J_meV": -2.17}, {"pair": "Ru–Ru", "distance_Å": 6.76, "neighbours": 6, "spins": "parallel", "J_meV": -0.06}]}, "ground_state": {"method": "r²SCAN", "program": "dft", "energy_above_hull_meV_per_atom": 0, "magnetic_order": "antiferromagnetic"}, "notes_on_the_results": {"notes": ["They are fitted to E = −Σ J e·e over pairs of unit vectors, so a positive J favours parallel spins. There are 3 couplings, out to 6.8 Å, which take in those of longer bonds. The fit misses the energies by 0.09 meV per spin, where those energies span 22 meV per spin.", "All of one atom's couplings add up to: Ru +21.3 meV. In such a sum each counts as positive where it favours this order. In the model, parallel spins lie 22 meV per spin above this order, with the structure held.", "In the model this order is stable against every small turn, so no spiral, canting or other order lies lower.", "The remaining notes are on the crystal's structure and ground state.", "Without a U, the gap in r²SCAN of a compound with moments on an open d shell can be several times too narrow.", "The ground state leaves out spin–orbit coupling, which is strong on Ru, and can change or remove the moments, and with them the order and any gap."]}, "run_times": {"this_property": ["r²SCAN single point, 4 runs (spin-polarised): from 16 s (22 atoms, 32 k-points) to 33 s (44 atoms, 16 k-points) on 4 vCPUs (AMD EPYC), summing to 89 s.", "r²SCAN single point, 6 runs (44 atoms, 16 k-points, spin-polarised): 13 to 21 s each on 16 vCPUs (AMD EPYC), summing to 99 s.", "UppASD, classical Heisenberg Monte Carlo temperature scan with the model's ground state and spin waves (2 spins and 14 couplings per cell, supercells of some thousands of spins): 19 s on 16 vCPUs (Intel Xeon).", "Together these used 37 vCPU-minutes."]}}